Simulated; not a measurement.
{"film": "amorphous Ga₂O₃", "guest": "Rb", "method": "Plane-wave PAW DFT in our DFT code, at Γ, in fixed periodic cells with one added atom of the guest. Many starts were proposed by a learned potential, and r²SCAN found every structure here, with a cutoff of 330 eV, coarse grids and a held total spin. Energies are single points at those structures, with a free spin and the program's search for lower electronic states, in r²SCAN, r²SCAN+rVV10 and PBEsol at 570 eV, and in HSE06 and DD-PBE0 at 510 eV. (The cutoffs are smooth, and the program's warnings quote their upper ends, 10% higher.) Another method may prefer another site, spin or path than r²SCAN's. DD-PBE0 is PBE0 with 1/ε∞ of exact exchange, here 0.29. A full shell with a wide gap was tested for a magnetic state only in r²SCAN. There is no spin–orbit coupling, and no thermal or zero-point term. A cell's highest filled and lowest empty Kohn–Sham levels are given where they lie at the guest, shifted for its images, which can put them outside the gap.", "cells": "The film is modelled by 6 periodic cells, with no surface, which were chosen from 8 for a low energy and a wide gap. First the learned potential PET-MAD-S 1.6 quenched them from the melt at a median rate of about 50 K/ps, with springs to keep hot anions from pairing. r²SCAN, in an earlier build of our DFT code, then aged each by keeping whichever of over 100 local disturbances lowered it, and r²SCAN+rVV10 relaxed it to zero stress. This record uses 2 of them.", "check_against_measurements": "We found no measured energy of solution or charge level to check these against. Ten ions' bonds in silica, two silicate glasses and As₂Se₃ were a mean of 3.7% from those in X-ray absorption, and mostly too long, which missed our mark of 3%. The measured ions have compensating charges nearby, which these lack, and six are in a glass of another composition.", "known_errors": "Cells scatter by a median 0.14 eV, and in 10 trials another seed's first search moved the stablest energy by a mean of 0.15 eV (each about 6% of a typical one), and at worst by 0.65 eV. In cells four times as large, 9 energies at charge +1 moved by a mean of 0.02 eV (about 1%), 16 at +2 by 0.10 eV (2%), and 10 at higher charges by 0.25 eV (5%), and at worst by 0.53 eV. About a tenth of charged sites have a potential that is centred away from the guest, and can be further off. VASP's r²SCAN, at the same structures, differed from 21 energies of solution by a mean of 0.04 eV (1.5%). A search twice as hard found a site over 0.1 eV lower for 16 of 81 charges, and ended that much higher for 3. Real films have rarer and deeper sites, and other defects, than a few small cells do, and their density may differ.", "film_alone": {"atoms_in_a_cell": {"Ga": 42, "O": 63}, "density_g_per_cm3": 5.33, "r²SCAN_permittivity_at_Γ_as_a_median_of_three_cells": {"static": 11.27, "optical": 3.47}, "gap_at_Γ_eV": {"r²SCAN": 2.6, "r²SCAN+rVV10": 2.55, "PBEsol": 1.95, "HSE06": 3.78, "DD-PBE0": 4.93}}, "definitions": "An energy of solution is that of moving one atom from its own crystal (bcc Rb, relaxed in each semilocal method on a dense mesh), or from the vacuum, to the lowest site found in a cell. Any electrons go to or from the middle of that method's gap. A real contact sets another Fermi level, and each eV higher adds the charge × 1 eV, so a negative energy needn't mean that the metal dissolves. A charge is the whole cell's, and needn't be the guest's oxidation state. Its images are corrected by Kumagai and Oba's scheme. Charges from 0 to +1 were tried. A learned potential relaxed over 100 starts in a cell, in its voids and its bonds, and at each charge r²SCAN relaxed the lowest few and some others. The guest replaces no atom, so a slow reaction with the film could end lower. A charge has values only if r²SCAN leaves no loose electron, hole or spin in the film in at least half of the cells, though the film's own bonds may take up or give a pair of electrons. A level under 0 or over the gap lies in a band. Two of the film's atoms count as bonded up to 0.33 Å over their covalent radii's sum, unless both are Si, Ge, B or P and they share two or more N, O or C neighbours. A bond is listed as broken or made only if their distance also changes by over 0.5 Å, and a metal's contacts with metals, Si or Ge aren't listed.", "stablest_charge_at_mid-gap": {"r²SCAN": "+1", "r²SCAN+rVV10": "+1", "PBEsol": "+1", "HSE06": "+1", "DD-PBE0": "+1"}, "its_mean_energy_of_solution_eV": {"from_its_crystal": {"r²SCAN+rVV10": -3.13, "PBEsol": -2.68}, "from_the_free_atom": {"r²SCAN": -3.52, "r²SCAN+rVV10": -3.95, "PBEsol": -3.52, "HSE06": -3.36, "DD-PBE0": -3.5}}, "references'_moments_μB": {"the_free_atom": 1.0}, "methods_agree_on": {"the_sign_from_its_crystal": true, "the_sign_from_the_free_atom": true}, "by_charge": {"+1": {"mean_from_its_crystal_eV": {"r²SCAN+rVV10": -3.13, "PBEsol": -2.68}, "mean_from_the_free_atom_eV": {"r²SCAN": -3.52, "r²SCAN+rVV10": -3.95, "PBEsol": -3.52, "HSE06": -3.36, "DD-PBE0": -3.5}, "r²SCAN_lowest_sites": {"cell 1": {"from_its_crystal_eV": -3.21, "charge_correction_in_that_eV": 0.23, "film's_bonds_changed": "none", "neighbours_Å": "O 2.71, O 2.75, O 2.81, O 2.91, O 2.92, O 2.99, O 3.14, O 3.20", "guest's_Bader_charge_e": 0.85, "cell's_moment_μB": 0, "atoms_within_3.6_Å_of_the_guest_xyz": "O -2.41 -0.43 -1.17; O 1.66 -2.18 0.18; O 0.76 -1.34 -2.36; O 0.90 2.41 1.36; O 2.00 -0.05 2.13; O 1.16 2.25 -1.60; O -2.40 1.30 1.55; O -0.74 0.41 3.09; Ga 2.37 -1.70 -1.47; Ga -3.20 0.78 -0.09; Ga -0.73 2.21 2.37; Ga 0.70 -0.61 3.30; Ga -2.91 -2.04 -0.48"}, "cell 2": {"charge_correction_in_that_eV": 0.24, "film's_bonds_changed": "none", "neighbours_Å": "O 2.52, O 2.69, O 2.76, O 2.82, O 2.87, O 2.91, O 2.94, Ga 3.05, O 3.23, O 3.43", "guest's_Bader_charge_e": 0.83, "cell's_moment_μB": 0}}}}, "charges_with_no_value": {"0": "In r²SCAN an electron lies in the film, away from the guest, in most or all of the cells."}, "run_times": ["the guest's starting places, by geometry alone, 2 runs: 5 to 6 s each on 4 vCPUs (AMD EPYC 9755).", "relaxations with a learned potential, and not DFT, 8 runs (106 atoms): 6 to 20 s each on one shared H100.", "relaxations at each charge, in r²SCAN at the searches' cutoff, in our DFT code, 2 runs (106 atoms): 26 to 28 s each on one H100.", "single points in r²SCAN, then r²SCAN+rVV10, then PBEsol, with the search for lower states, in our DFT code, 4 runs (105 to 106 atoms): 54 to 66 s each on 8 vCPUs (AMD EPYC, AMD EPYC 9755).", "single points in HSE06, then DD-PBE0, with the search for lower states, in our DFT code, 2 runs (105 atoms): 13 s each on one H200.", "single points in HSE06, then DD-PBE0, with the search for lower states, in our DFT code, 2 runs (106 atoms): 15 to 19 s each on one H100.", "relaxations of the film with the guest taken out, in r²SCAN at the searches' cutoff, in our DFT code, 2 runs (105 atoms): 54 to 67 s each on 4 vCPUs (AMD EPYC 9755).", "the free atom in r²SCAN, in our DFT code (1 atoms): 24 s on 8 vCPUs (AMD EPYC).", "the free atom in r²SCAN+rVV10, in our DFT code (1 atoms): 31 s on 8 vCPUs (AMD EPYC).", "the free atom in PBEsol, in our DFT code (1 atoms): 10 s on 8 vCPUs (AMD EPYC).", "the free atom in HSE06, in our DFT code (1 atoms): 27 s on 8 vCPUs (AMD EPYC).", "the free atom in DD-PBE0, in our DFT code (1 atoms): 55 s on 8 vCPUs (AMD EPYC 9755).", "the guest's own crystal, relaxed in r²SCAN, in our DFT code (1 atoms): 12 s on 8 vCPUs (AMD EPYC).", "the guest's own crystal, relaxed in r²SCAN+rVV10, in our DFT code (1 atoms): 15 s on 8 vCPUs (AMD EPYC).", "the guest's own crystal, relaxed in PBEsol, in our DFT code (1 atoms): 9 s on 8 vCPUs (AMD EPYC)."]}